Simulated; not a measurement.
{"formula": "KTcO4", "space_group": "I4_1/a", "property": "orbital make-up of the electronic states", "method": {"name": "r²SCAN, with Löwdin's projections of the states", "program": "our DFT code", "known_error": "In our tests on 61 crystals, our DFT code and VASP agreed within 0.05 eV on a centre and 1 point on a share nine times in ten, but another choice of orbitals often changes a share by 10 to 60% of itself, and typically moves a centre by 0.1 eV, or by 0.3 for an early metal's d and 0.7 for a metal's p."}, "notes": ["Our DFT code projects the states on free atoms' orbitals, made orthogonal by Löwdin's method, and our own script averages over energy, so counts and shares are approximate.", "A shell's centre is the mean energy of the middle 80% of its filled states, over all its element's atoms, and its marks are the means around their 10% and 90% points. Its count includes its share of the bonds, so a formally empty shell has one too.", "What a shell has below the lowest energy that is counted, as in the 2s bands of N, O and F, is left out, so its count can be short.", "Energies are from the valence-band top, and states are counted down to −12 eV, or −17 for K 3p. A shell may have gaps between its marks, so its centre is a mean and needn't be a level. Weight in a distant band can pull a mark far out, and the centre too.", "The shares of the highest filled and the lowest empty state are means over any states that are degenerate with them. Those within 0.3 eV can differ, since a flatter band nearby can outweigh that state.", "The rest of the states lies in shells that aren't named, such as most elements' outer s, or in no orbital, as between the atoms. Most metals' empty p shells aren't projected on, so their neighbours' counts and shares take in part of that weight.", "The remaining notes are on the crystal's structure and ground state.", "The gap in r²SCAN is typically 20 to 30% too narrow, by our tests."], "caution": "The crystal's structure or ground state is in some doubt; see the notes after the results.", "values": {"filled_shells": {"K 3p": {"electrons_per_atom": 6.0, "centre_eV": -10.18, "lower_mark_eV": -10.2, "upper_mark_eV": -10.1}, "Tc 4d": {"electrons_per_atom": 4.2, "centre_eV": -3.97, "lower_mark_eV": -4.4, "upper_mark_eV": -3.7}, "O 2p": {"electrons_per_atom": 4.7, "centre_eV": -1.59, "lower_mark_eV": -4.1, "upper_mark_eV": -0.2}}, "shares_within_0.3_eV_of_the_valence_band_top_percent": {"O 2p": 98, "the rest": 1}, "shares_within_0.3_eV_of_the_conduction_band_bottom_percent": {"Tc 4d": 48, "O 2p": 47, "the rest": 5}, "shares_of_the_highest_filled_state_percent": {"O 2p": 99, "the rest": 1}, "shares_of_the_lowest_empty_state_percent": {"Tc 4d": 49, "O 2p": 42, "the rest": 9}}, "structure": {"origin_choice": 2, "cell": {"a": 5.657, "c": 12.62}, "sites": [["K", "4a", 0, 0.25, 0.125], ["Tc", "4b", 0, 0.25, 0.625], ["O", "16f", 0.1198, 0.0314, 0.7024]], "relaxed_in": "r²SCAN", "starting_structure": "a calculated one from the Materials Project"}, "ground_state": {"method": "r²SCAN", "program": "our DFT code", "energy_above_hull_meV_per_atom": 0, "magnetic_order": "none"}, "notes_on_the_results": {"notes": ["The highest energy at which K 3p holds most of the states is −10.11 eV, and the next band begins 5.55 eV above that.", "The remaining notes are on the crystal's structure and ground state.", "Learned potentials relaxed some other structures of this formula and put them higher, and DFT didn't calculate them, so one may still be lower."]}, "run_times": {"this_property": ["Our DFT code, r²SCAN single point with density of states (12 atoms, 5×5×5 k-mesh, 11×11×11 k-mesh for the density of states): 14 s on 16 vCPUs (AMD EPYC)."]}}